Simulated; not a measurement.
{"formula": "Ni5(PO4)4", "space_group": "P-1", "property": "electronic permittivity and Born charges", "method": {"name": "HSE06 perturbation theory, with the ions held, on the structure from r²SCAN+U (U = 2.4 eV on Ni), in its magnetic order", "program": "dft", "known_error": "In our tests of HSE06 on 15 magnetic insulators, beside four in which it gave no value or didn't finish, the electronic permittivity was typically 6% from the measured one, and no crystal's mean error was much over 10%, except in two compounds of Eu, whose values were 20 and 51% too high."}, "notes": ["The indices and the reflectance, at normal incidence, hold well below the gap and above the vibrations, and the polarisability is by Clausius and Mossotti's relation. A single permittivity is a mean over directions, and the single index and the reflectance follow from the mean electronic permittivity. The principal indices are listed lowest first, and the birefringence is their spread.", "Tensors have x along a and y in the plane of a and b, and a Born tensor is that of the atom at its site's listed position, with a row for each direction of the field. An element's sites are numbered in the structure's order.", "The structure's stability wasn't tested in HSE06.", "The remaining notes are on the crystal's structure and ground state.", "In our tests on oxides of divalent Mn or Ni, the gap in r²SCAN with a U was mostly too narrow, by up to 1.8 eV.", "r²SCAN+U can choose the wrong magnetic order, or give one to a crystal that really has none."], "caution": "Some of these results are doubtful; see the notes after them.", "values": {"electronic_permittivity": 4.25, "refractive_index": 2.06, "principal_refractive_indices": [1.815, 2.102, 2.243], "birefringence": 0.428, "reflectance_below_the_gap": 0.12, "electronic_polarisability_Å3_per_formula_unit": 35.5, "electronic_permittivity_tensor": [[4.48, -0.31, 0.13], [-0.31, 3.57, -0.56], [0.13, -0.56, 4.7]], "born_charges_e": [{"site": "Ni1", "mean": 2.46, "tensor": [[2.02, -0.26, -0.41], [-0.09, 2.83, -0.03], [-0.15, -1.21, 2.53]]}, {"site": "Ni2", "mean": 2.1, "tensor": [[2.31, 0.04, 0.3], [0.24, 2.14, 0.11], [0.19, 0.72, 1.85]]}, {"site": "Ni3", "mean": 2.18, "tensor": [[2.48, -0.28, -0.01], [-0.28, 2.47, -0.16], [-0.14, -0.51, 1.58]]}, {"site": "P1", "mean": 3.74, "tensor": [[1.67, 0.48, 0.26], [0.45, 3.81, -0.07], [-0.04, -0.8, 5.73]]}, {"site": "P2", "mean": 4.07, "tensor": [[4.73, 0.89, -1.01], [-0.63, 3.2, 0.21], [0.61, 1.07, 4.29]]}, {"site": "O1", "mean": -1.84, "tensor": [[-0.7, -0.21, -0.18], [-0.21, -2.15, -0.7], [-0.2, -0.56, -2.69]]}, {"site": "O2", "mean": -1.14, "tensor": [[-1.12, 0.21, -0.16], [0.17, -0.81, 0.09], [0.12, 0.2, -1.48]]}, {"site": "O3", "mean": -1.77, "tensor": [[-2.67, -0.42, 1.41], [0.04, -1.05, 0.21], [0.74, 0.17, -1.59]]}, {"site": "O4", "mean": -1.7, "tensor": [[-1.85, 0.57, 0.14], [0.9, -1.93, 0.15], [-0.37, 0.34, -1.33]]}, {"site": "O5", "mean": -1.89, "tensor": [[-0.88, -0.35, -0.07], [-0.42, -3.0, 0.56], [0.09, 1.26, -1.77]]}, {"site": "O6", "mean": -1.89, "tensor": [[-2.48, -0.61, -0.8], [-0.09, -1.25, 0.37], [-1.28, -0.18, -1.94]]}, {"site": "O7", "mean": -1.2, "tensor": [[-0.82, -0.19, -0.2], [-0.24, -0.97, 0.07], [0.08, 0.27, -1.82]]}, {"site": "O8", "mean": -1.89, "tensor": [[-1.68, -0.02, 0.52], [0.14, -1.86, -0.81], [0.26, -1.38, -2.12]]}]}, "structure": {"cell": {"a": 4.949, "b": 7.874, "c": 8.023, "alpha": 110.94, "beta": 91.7, "gamma": 100.18}, "sites": [["Ni", "1a", 0, 0, 0], ["Ni", "2i", 0.1018, 0.2401, 0.7641], ["Ni", "2i", 0.3506, 0.5883, 0.3191], ["P", "2i", 0.1512, 0.2073, 0.4283], ["P", "2i", 0.3765, 0.7009, 0.9712], ["O", "2i", 0.0825, 0.0268, 0.2666], ["O", "2i", 0.088, 0.7552, 0.4477], ["O", "2i", 0.2177, 0.6704, 0.1267], ["O", "2i", 0.253, 0.8285, 0.9044], ["O", "2i", 0.2646, 0.37, 0.3798], ["O", "2i", 0.3107, 0.2192, 0.9625], ["O", "2i", 0.353, 0.1836, 0.5722], ["O", "2i", 0.3486, 0.5064, 0.8234]], "relaxed_in": "r²SCAN+U (U = 2.4 eV on Ni)", "starting_structure": "a calculated one from the Materials Project"}, "ground_state": {"method": "r²SCAN+U", "program": "dft", "energy_above_hull_meV_per_atom": 76, "magnetic_order": "antiferromagnetic"}, "notes_on_the_results": {"notes": ["Where the gap without exact exchange is narrow or closed, as it is here, HSE06's electronic permittivity can be far off."]}, "run_times": {"this_property": ["HSE06 single point (50 atoms, 18 k-points, spin-polarised): 97 min on 16 vCPUs (Intel Xeon).", "HSE06 DFPT permittivity and Born charges with their ground state (50 atoms, 18 k-points, further k-points of its own for the field's response, spin-polarised): 42 min on 32 vCPUs (Intel Xeon).", "Together these used 48 vCPU-hours."]}}